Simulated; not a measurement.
{"formula": "Li3Hg", "space_group": "Fm-3m", "property": "plasma frequency and Fermi velocity", "method": {"name": "r²SCAN", "program": "The DFT code and BoltzTraP2 26.3.1", "known_error": "In our tests on 28 metals, its plasma frequencies missed the measured ones by 13% in the median and were mostly too high, most of all in the magnets Fe and FeSn, at 1.7 and 2.6 times the measured."}, "notes": ["BoltzTraP2 interpolated the bands from 104 irreducible k-points. The sums over the Fermi surface are at 300 K, without spin–orbit coupling. The plasma frequency is Drude's, unscreened. All electrons are taken to have one mean free path λ, which isn't calculated. Correlations that make electrons heavier are left out."], "values": {"plasma_frequency_eV": 6.82, "rms_fermi_velocity_1e5_m_per_s": 8.86, "resistivity_times_mean_free_path_1e-16_ohm_m2": 9.78}, "structure": {"cell": {"a": 6.504}, "sites": [["Li", "4a", 0, 0, 0], ["Li", "8c", 0.25, 0.25, 0.25], ["Hg", "4b", 0.5, 0.5, 0.5]], "relaxed_in": "r²SCAN", "starting_structure": "a measured one from the Crystallography Open Database"}, "ground_state": {"method": "r²SCAN", "program": "dft", "energy_above_hull_meV_per_atom": 0, "magnetic_order": "none"}, "run_times": {"this_property": ["r²SCAN single point with band energies, 3 runs (4 atoms, 9×9×9 k-mesh): from 4 s (bands at 104 k-points) to 6 s (bands at 320 k-points) on 4 vCPUs (AMD EPYC), summing to 15 s.", "BoltzTraP2, band interpolation and Boltzmann transport, 2 runs (4 atoms, 3 bands): 9 s (45 irreducible k-points) and 9 s (104 irreducible k-points) on 4 vCPUs (AMD EPYC).", "Together these used 2.2 vCPU-minutes."]}}